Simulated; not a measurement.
{"formula": "YCo4", "space_group": "I4/mmm", "property": "magnetic moments under pressure", "method": {"name": "r²SCAN, from cells of slightly less and more volume with the shape and atoms relaxed, at 0 K", "program": "dft", "known_error": "In our tests of r²SCAN on three strongly magnetic metals, the net moment's fall with pressure was within 12% of the measured one in two of them, but three times too small in YFe₂, and in 29 crystals whose d ln m/d ln V was 1 or more, another meta-GGA found no magnetic order in half, and typically differed by a factor of two in the rest."}, "notes": ["The remaining notes are on the crystal's structure and ground state.", "r²SCAN puts the magnetic metals Cr, Fe and Co too low in energy beside many of their compounds, so one that has been made can seem unstable, most of all where that element is among its competing phases.", "r²SCAN can give a metal moments that are too large, or that the real one lacks, and can choose the wrong order."], "structure": {"cell": {"a": 3.95, "c": 9.491}, "sites": [["Y", "2a", 0, 0, 0], ["Co", "4d", 0, 0.5, 0.25], ["Co", "4e", 0, 0, 0.3761]], "relaxed_in": "r²SCAN", "starting_structure": "a calculated one from the Alexandria database"}, "values": {"log_moment_slope_with_log_volume": 0.55, "hydrostatic_bulk_modulus_GPa": 135}, "ground_state": {"method": "r²SCAN", "program": "dft", "energy_above_hull_meV_per_atom": 57, "magnetic_order": "ferromagnetic"}, "notes_on_the_results": {"notes": ["With 2% less and more volume (steps of 0.02 in ln V), and the shape and atoms relaxed, in the same magnetic order, the pressure changes by +2.83 and −2.59 GPa, which is a bulk modulus of 135 GPa. Each 1% of volume changes a by 0.36% and c by 0.29%.", "The integral of the spin density's size, which is 1.77 μB per atom, changes by −1.12% when squeezed and by +1.09% when stretched, so d ln m/d ln V is 0.55. The net moment changes by −0.047 and +0.048 μB per formula unit."]}, "run_times": {"this_property": ["r²SCAN relaxation in a fixed cell, 5 runs (5 atoms, 1,200 k-points, spin-polarised): from 6 s (3 steps) to 15 s (1 step) on 16 vCPUs, summing to 56 s."]}}